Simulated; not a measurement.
{"formula": "MgZn3S4", "space_group": "I-42m", "property": "effective masses", "method": {"name": "r²SCAN without spin–orbit coupling or phonons, as the bare bands' conductivity masses, averaged over each edge's carriers at 300 K", "program": "The DFT code and BoltzTraP2 26.3.1", "known_error": "In our tests against HSE06 with spin–orbit coupling, r²SCAN's mean masses were 8% off for the electrons of 12 semiconductors and 13% off for the holes of nine, which were mostly too light."}, "notes": ["A carrier's mass is the harmonic mean over directions.", "The distance to the next band is the least at one k-point, among the states within 0.1 eV of the edge.", "Spin–orbit coupling splits a degenerate valence top, and can make the holes' density-of-states mass lighter.", "The remaining notes are on the crystal's structure and ground state.", "The gap in r²SCAN is typically 20 to 30% too narrow, by our tests."], "values": {"electron_mass_mₑ": 0.23, "electron_masses_by_direction_mₑ": {"in the ab plane": 0.23, "along c": 0.23}, "electron_density_of_states_mass_mₑ": 0.22, "effective_density_of_conduction_states_at_300_K_per_cm3": 2.6e+18, "conduction_bottom_at": "Γ", "distance_to_the_next_conduction_band_eV": 0.76, "hole_mass_mₑ": 0.93, "hole_masses_by_direction_mₑ": {"in the ab plane": 0.93, "along c": 0.94}, "hole_density_of_states_mass_mₑ": 2.7, "effective_density_of_valence_states_at_300_K_per_cm3": 1.1e+20, "valence_top_at": "Γ", "distance_to_the_next_valence_band_eV": 0.0}, "structure": {"cell": {"a": 5.459, "c": 10.907}, "sites": [["Mg", "2a", 0, 0, 0], ["Zn", "2b", 0, 0, 0.5], ["Zn", "4d", 0, 0.5, 0.25], ["S", "8i", 0.2423, 0.2423, 0.3718]], "relaxed_in": "r²SCAN", "starting_structure": "a calculated one from the Alexandria database"}, "ground_state": {"method": "r²SCAN", "program": "dft", "energy_above_hull_meV_per_atom": 17, "magnetic_order": "none"}, "notes_on_the_results": {"notes": ["Three bands meet at the valence top."]}, "run_times": {"this_property": ["r²SCAN single point with band energies, 3 runs (8 atoms, 75 k-points): from 10 s (bands at 46 k-points) to 15 s (bands at 155 k-points) on 4 vCPUs (AMD EPYC), summing to 37 s.", "r²SCAN single point with band energies, 3 runs (8 atoms, 75 k-points): from 10 s to 11 s (both of those: bands at 320 k-points) on 16 vCPUs, summing to 32 s.", "BoltzTraP2, band interpolation and Boltzmann transport (8 atoms, 4 bands, 534 irreducible k-points): 19 s on 4 vCPUs (Intel Xeon).", "Together these used 12 vCPU-minutes."]}}